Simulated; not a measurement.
{"series": "Knocking I, kicked with any ligands of its own, off bare Cu(111), along the normal, after a modification (added I)", "what_changes": "the coverage, and with it the site", "about": "These values are gathered from the members' own records, and the series may have further members that aren't given here. A pair of members is compared in the methods that have both. The methods disagree on it if two put it in opposite orders, each by more than any stated margin, and it's otherwise too close to tell if one is within that margin. Signs are counted likewise. A percentage is null where the mean size is within the margin. Agreement between methods doesn't show that they're right.", "quantities": [{"quantity": "the least kick that takes it off, in eV", "methods_and_checks": ["Molecular dynamics in r²SCAN in VASP, on few k-points, with each threshold found to within 3%. Where surfaces are compared, each has one site, chosen for its few bonds to the host, and beside a foreign atom if any is. It needn't be the easiest site. A group's atoms all get the same velocity, and the threshold for a recoil of just one of them could be quite different. A sample was searched again in other functionals. Three thresholds in r²SCAN were checked against electron-beam damage. A threshold's largest part is the energy to free an atom, which was checked by 24 elements' cohesive energies, without zero-point or spin–orbit terms. In r²SCAN those are a mean of 0.36 eV (6%) off, and the differences between elements 0.51 eV (25%), of which 94% have the right sign. The three thresholds meet the marks that were set beforehand, but those differences miss theirs, of 20%, so a comparison between elemental solids is rough."], "members": [{"member": "1 in the cell, or 1.5 per nm²: I from atom 60, with 3 bonds to Cu", "r²SCAN": 3.06}, {"member": "3 in the cell, or 4.6 per nm²: I from atom 60, with 3 bonds to Cu", "r²SCAN": 3.07}, {"member": "4 in the cell, or 6.1 per nm²: I from atom 60, with 3 bonds to Cu", "note": "Its own record lists doubts.", "r²SCAN": 3.05}, {"member": "6 in the cell, or 9.1 per nm²: I from atom 60, with 1 bond to Cu", "note": "I₂Cu leaves. Its own record lists doubts.", "r²SCAN": 1.25}, {"member": "9 in the cell, or 13.7 per nm²: I from atom 66, with 2 bonds to Cu", "note": "The search was stopped unfinished, for want of computing time. A kick of 6.846 eV took the I off, as I. One of 5.477 eV didn't."}]}, {"quantity": "the frozen removal energy, in eV", "methods_and_checks": ["In VASP, on few k-points. The energy to take the kicked atoms far away with every atom frozen, theirs and the slab's, as single points on the r²SCAN structure. The slab and the free atoms are each neutral, and each the lowest that a few starting spins led to. The other methods start from r²SCAN's electronic states, and only rVV10 has long-range dispersion. Nothing relaxes, so it's more than a desorption energy. It can't be measured."], "members": [{"member": "1 in the cell, or 1.5 per nm²: I from atom 60, with 3 bonds to Cu", "r²SCAN": 2.89, "r²SCAN+rVV10": 3.13, "PBEsol": 3.12, "RPBE": 2.29}, {"member": "3 in the cell, or 4.6 per nm²: I from atom 60, with 3 bonds to Cu", "r²SCAN": 2.85, "r²SCAN+rVV10": 3.14, "PBEsol": 3.09, "RPBE": 2.15}, {"member": "4 in the cell, or 6.1 per nm²: I from atom 60, with 3 bonds to Cu", "note": "Its own record lists doubts.", "r²SCAN": 2.84, "r²SCAN+rVV10": 3.16, "PBEsol": 3.08, "RPBE": 2.09}, {"member": "6 in the cell, or 9.1 per nm²: I from atom 60, with 1 bond to Cu", "note": "Its own record lists doubts.", "r²SCAN": 2.42, "r²SCAN+rVV10": 2.59, "PBEsol": 2.69, "RPBE": 2.02}, {"member": "9 in the cell, or 13.7 per nm²: I from atom 66, with 2 bonds to Cu", "r²SCAN": 2.92, "r²SCAN+rVV10": 3.17, "PBEsol": 3.16, "RPBE": 2.25}], "agreement": {"margin": 0.1, "all methods": {"on_each_member's_sign": {"agree": 5, "disagree": 0}, "on_each_pair's_order": {"agree": 3, "disagree": 0, "too_close_to_tell": 7}}, "r²SCAN+rVV10 against r²SCAN": {"on_each_member's_sign": {"agree": 5, "disagree": 0}, "on_each_pair's_order": {"agree": 4, "disagree": 0, "too_close_to_tell": 6}, "mean_difference": 0.254, "mean_absolute_difference_as_percent_of_the_mean_size": 9.1, "mean_absolute_difference_in_changes_between_members_as_percent_of_their_mean_size": 33.3}, "PBEsol against r²SCAN": {"on_each_member's_sign": {"agree": 5, "disagree": 0}, "on_each_pair's_order": {"agree": 4, "disagree": 0, "too_close_to_tell": 6}, "mean_difference": 0.244, "mean_absolute_difference_as_percent_of_the_mean_size": 8.8, "mean_absolute_difference_in_changes_between_members_as_percent_of_their_mean_size": 7.6}, "RPBE against r²SCAN": {"on_each_member's_sign": {"agree": 5, "disagree": 0}, "on_each_pair's_order": {"agree": 3, "disagree": 0, "too_close_to_tell": 7}, "mean_difference": -0.624, "mean_absolute_difference_as_percent_of_the_mean_size": 22.4, "mean_absolute_difference_in_changes_between_members_as_percent_of_their_mean_size": 76.2}}}]}